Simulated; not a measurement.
{"formula": "Mg2V2O7", "space_group": "P-1", "property": "Seebeck coefficient against doping and temperature", "of": {"carriers": "holes"}, "method": {"name": "Boltzmann equation at a constant relaxation time, on r²SCAN's bands with spin–orbit coupling", "program": "The DFT code and BoltzTraP2 26.3.1", "known_error": "In our only tests with gaps over 1 eV in r²SCAN, on three oxides and TiCoSb, whose gaps reach 2.2 eV, it fell short of all 14 measured coefficients, typically by a third. Our checks add no k-points between the lines that a note describes, so a value can occasionally be off by several times what they show, above all where many bands cross near an edge, as in a supercell."}, "notes": ["Each mass is that of one parabolic band with as many holes and the same conductivity or Seebeck coefficient.", "The values without an axis are for grains of all orientations side by side. In so low a symmetry the axes are the conductivity's principal ones, which are found anew at each doping and temperature.", "While one sign of carrier conducts, the coefficient depends on how the relaxation time changes with energy, and not on its length. The second set of values has scattering in proportion to the density of states, which in doped crystals missed measurements by more, nearly always falling short, and sometimes had the wrong sign.", "Doping only moves the Fermi level in the static crystal's bands, which is crude at 10²¹ per cm³. Phonon drag and polarons are left out, and whether the crystal can be so doped or so heated isn't calculated.", "The remaining notes are on the crystal's structure and ground state.", "A real form can lie above another if it is made at high pressure or temperature. DFT can also misrank two forms, as r²SCAN puts rutile above anatase, and hcp Co above bcc.", "In our tests on thirteen oxides of pentavalent V, the gap in r²SCAN was from 13% narrower than the measured one to 30% wider, and more often wider."], "caution": "Some of these results are doubtful; see the notes after them.", "values": {"net_doping_per_cm3": [1e+18, 1e+19, 1e+20, 1e+21], "seebeck_coefficient_microvolt_per_K": {"300 K": [743, 545, 348, 162], "600 K": [818, 620, 422, 226], "900 K": [858, 660, 462, 264]}, "seebeck_coefficient_with_scattering_by_density_of_states_microvolt_per_K": {"300 K": [650, 452, 258, 94], "600 K": [767, 569, 371, 183], "900 K": [826, 628, 430, 237]}, "seebeck_coefficient_by_axis_microvolt_per_K": {"best conducting": {"300 K": [747, 549, 353, 170], "600 K": [826, 628, 430, 234], "900 K": [859, 661, 462, 264]}, "second": {"300 K": [727, 529, 332, 142], "600 K": [805, 606, 408, 213], "900 K": [851, 652, 454, 258]}, "third": {"300 K": [765, 566, 369, 174], "600 K": [821, 622, 424, 226], "900 K": [866, 668, 470, 273]}}, "conductivity_over_relaxation_time_1e18_per_ohm_m_s": {"300 K": [0.0035, 0.035, 0.34, 2.8], "600 K": [0.002, 0.02, 0.2, 1.8], "900 K": [0.0014, 0.014, 0.14, 1.4]}, "conductivity_over_relaxation_time_by_axis_1e18_per_ohm_m_s": {"best conducting": {"300 K": [0.0046, 0.046, 0.45, 3.8], "600 K": [0.0028, 0.028, 0.27, 2.6], "900 K": [0.002, 0.02, 0.2, 1.9]}, "second": {"300 K": [0.0038, 0.038, 0.37, 2.9], "600 K": [0.0019, 0.019, 0.19, 1.7], "900 K": [0.0013, 0.013, 0.13, 1.2]}, "third": {"300 K": [0.0021, 0.021, 0.21, 1.8], "600 K": [0.0013, 0.013, 0.13, 1.2], "900 K": [0.00095, 0.0095, 0.094, 0.9]}}, "fermi_level_below_the_valence_band_top_eV": {"300 K": [-0.16, -0.1, -0.04, 0.03], "600 K": [-0.39, -0.27, -0.15, -0.03], "900 K": [-0.64, -0.46, -0.28, -0.1]}, "conductivity_mass_in_electron_masses": {"300 K": [8.1, 8.1, 8.3, 9.9], "600 K": [14, 14, 14, 16], "900 K": [20, 20, 20, 21]}, "seebeck_mass_in_electron_masses": {"300 K": [6.9, 6.9, 6.9, 6.8], "600 K": [6.2, 6.2, 6.2, 6.0], "900 K": [5.6, 5.6, 5.6, 5.5]}, "highest_power_factor_over_relaxation_time_1e10_W_per_m_K2_s": {"300 K": 7.5, "600 K": 9.2, "900 K": 9.4}, "doping_at_that_power_factor_per_cm3": {"300 K": 8e+20, "600 K": 1e+21, "900 K": 1e+21}, "seebeck_coefficient_at_that_power_factor_microvolt_per_K": {"300 K": 182, "600 K": 226, "900 K": 264}, "gap_of_these_bands_eV": 3.11}, "structure": {"cell": {"a": 4.93, "b": 5.407, "c": 10.593, "alpha": 101.01, "beta": 102.38, "gamma": 98.56}, "sites": [["Mg", "2i", 0.012, 0.2896, 0.084], ["Mg", "2i", 0.0738, 0.2869, 0.5832], ["V", "2i", 0.3575, 0.2905, 0.8634], ["V", "2i", 0.4621, 0.1524, 0.3598], ["O", "2i", 0.1325, 0.4599, 0.7863], ["O", "2i", 0.1925, 0.0784, 0.933], ["O", "2i", 0.2095, 0.0543, 0.4379], ["O", "2i", 0.2642, 0.6147, 0.5402], ["O", "2i", 0.2929, 0.5813, 0.0449], ["O", "2i", 0.317, 0.2636, 0.2345], ["O", "2i", 0.3981, 0.1193, 0.7096]], "relaxed_in": "r²SCAN", "starting_structure": "a measured one from the Crystallography Open Database"}, "ground_state": {"method": "r²SCAN", "program": "dft", "energy_above_hull_meV_per_atom": 9, "magnetic_order": "none"}, "notes_on_the_results": {"notes": ["The holes are so heavy that they may hop rather than move in bands, which the calculation assumes.", "The bands have a gap of 3.11 eV, against a gap of 3.12 eV without spin–orbit coupling.", "Within 0.3 eV of their top, the valence bands have maxima at Γ (one valley), at a point near k = (0.23, 0.17, −0.5) (2 valleys, 0.08 eV lower) and at a point near k = (0.06, 0.12, −0.44) (2 valleys, 0.16 eV lower). Here k is in the reciprocal axes of the conventional cell. Valleys with a barrier of under 15 meV between them count as one. Where two bands cross, the interpolation can make the crossing look like a valley.", "The sums count the calculated bands' states within 1.2 eV of the band edges, with BoltzTraP2's limit on the Fermi function's argument (fd._FD_XMAX) set to 60. For the second set, our script finds the mean squared velocity at each energy in bins of 0.005 meV, on up to eight randomly shifted k-meshes.", "BoltzTraP2 interpolated the bands from 374 k-points that symmetry leaves distinct, and misses further points near the edges by about 1 meV. The crystal's lattice planes lie up to 10.1 Å apart, so each k-point near a band edge was put on a line of 12 across the zone, at right angles to those planes. As a check, the sums were repeated with lines of half as many, and with a Fourier series that is smoother from one line to the next, each time with other random shifts. That changes the given tables of Seebeck coefficients and conductivities by 4% or less, with a coefficient's size taken as at least 86 μV/K and at most 500.", "The highest power factor is sought among the dopings of 10¹⁷ to 10²¹ per cm³ that give the coefficient the carriers' own sign, and leave the Fermi level within 0.5 eV of the gap. At 600 and 900 K it is still rising at one of those limits.", "The remaining notes are on the crystal's structure and ground state.", "The crystal lies 9 meV per atom above another structure of this formula, a measured one (COD 9009746) in space group P2_1/c."]}, "run_times": {"this_property": ["r²SCAN+SOC single point with band energies, 4 runs (22 atoms, 40 k-points): from 26 s (bands at 47 k-points) to 2.9 min (bands at 144 k-points) on 16 vCPUs, summing to 5.9 min.", "BoltzTraP2, band interpolation and Boltzmann transport, 3 runs (22 atoms, 21 bands): from 23 s (188 irreducible k-points) to 25 s (374 irreducible k-points) on 4 vCPUs (AMD EPYC), summing to 73 s.", "BoltzTraP2, band interpolation and search for valleys (22 atoms, 21 bands, 92 irreducible k-points): 3 s on 4 vCPUs (AMD EPYC).", "Together these used 99 vCPU-minutes."]}}